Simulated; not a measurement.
{"formula": "Ag2Zn2Ga3", "space_group": "C2/m", "property": "orbital make-up of the electronic states", "method": {"name": "r²SCAN, with Löwdin's projections of the states", "program": "our DFT code", "known_error": "In our tests on 61 crystals, our DFT code and VASP agreed within 0.05 eV on a centre and 1 point on a share nine times in ten, but another choice of orbitals often changes a share by 10 to 60% of itself, and typically moves a centre by 0.1 eV, or by 0.3 for an early metal's d and 0.7 for a metal's p."}, "notes": ["Our DFT code projects the states on free atoms' orbitals, made orthogonal by Löwdin's method, and our own script averages over energy, so counts and shares are approximate.", "A shell's centre is the mean energy of the middle 80% of its filled states, over all its element's atoms, and its marks are the means around their 10% and 90% points. Its count includes its share of the bonds, so a formally empty shell has one too.", "In our tests against measurement (in arXiv:1505.05245 and arXiv:2007.11150), r²SCAN put the d states of Zn and Cd 1.6 to 3.2 eV too high.", "Energies are from the Fermi level, and states are counted down to −12 eV, or −17 for Zn 3d, Ga 4s and Ga 4p. A shell may have gaps between its marks, so its centre is a mean and needn't be a level. Weight in a distant band can pull a mark far out, and the centre too.", "Densities of states are of both spins, and are converged to about 5%, except beside narrow peaks and in dips. Those at the Fermi level are averaged over about 0.1 eV, so beside a steep edge they take in its tail.", "The rest of the states lies in shells that aren't named, such as most elements' outer s, or in no orbital, as between the atoms. Most metals' empty p shells aren't projected on, so their neighbours' counts and shares take in part of that weight."], "values": {"filled_shells": {"Ag 4d": {"electrons_per_atom": 9.8, "centre_eV": -5.44, "lower_mark_eV": -6.6, "upper_mark_eV": -4.2}, "Zn 3d": {"electrons_per_atom": 10.0, "centre_eV": -7.81, "lower_mark_eV": -8.1, "upper_mark_eV": -7.3}, "Ga 4s": {"electrons_per_atom": 1.4, "centre_eV": -6.24, "lower_mark_eV": -9.7, "upper_mark_eV": -1.4}, "Ga 4p": {"electrons_per_atom": 2.6, "centre_eV": -3.81, "lower_mark_eV": -8.2, "upper_mark_eV": -0.7}}, "states_at_the_fermi_level_per_eV_per_atom": 0.26, "mean_states_per_eV_per_atom_in_ranges_from_the_fermi_level": {"−1.5 to 0 eV": 0.31, "−0.3 to 0 eV": 0.28, "0 to 0.3 eV": 0.26, "0 to 1.5 eV": 0.3}, "shares_at_the_fermi_level_percent": {"Ga 4p": 56, "Ga 4s": 13, "Ag 4d": 6, "Zn 3d": 1, "the rest": 25}, "states_at_the_fermi_level_per_eV_per_atom_of_its_element": {"Ag 4d": 0.056, "Zn 3d": 0.008, "Ga 4s": 0.077, "Ga 4p": 0.34}}, "structure": {"cell": {"a": 8.588, "b": 3.92, "c": 6.948, "beta": 88.53}, "sites": [["Ag", "4i", 0.2889, 0, 0.8453], ["Zn", "4i", 0.418, 0, 0.2665], ["Ga", "2a", 0, 0, 0], ["Ga", "4i", 0.1423, 0, 0.4375]], "relaxed_in": "r²SCAN", "starting_structure": "a calculated one from the Alexandria database"}, "ground_state": {"method": "r²SCAN", "program": "our DFT code", "energy_above_hull_meV_per_atom": 100, "magnetic_order": "none"}, "notes_on_the_results": {"notes": ["Within 1.5 eV of the Fermi level the density of states, per eV and atom and averaged over about 0.1 eV, is highest (0.36) at −1.25 eV. Within 1.5 eV of the Fermi level it is lowest (0.25) at +0.05 eV."]}, "run_times": {"this_property": ["Our DFT code, r²SCAN single point with density of states (7 atoms, 500 k-points, 3,240-point k-mesh for the density of states): 31 s on 16 vCPUs (AMD EPYC)."]}}